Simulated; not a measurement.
{"formula": "Cs4PbU3S12", "space_group": "Im-3m", "property": "electric field gradients and quadrupole couplings", "method": {"name": "r²SCAN+rVV10", "program": "dft", "known_error": "In our tests on 74 crystals, 83 quadrupole couplings of various elements lay typically 10% from the measured ones, and within 25% four times in five, though small ones can be far off."}, "notes": ["The gradients are for atoms at rest. Vzz is the tensor's principal value of largest size. A coupling is the size of eQVzz/h, for the isotope's tabulated quadrupole moment Q (Stone, IAEA, INDC(NDS)-0833, 2021). A site's number counts its element's sites in the structure's order.", "Spin–orbit coupling is left out, which can move the gradients at and beside Pb and U. In our tests it moved some heavy elements' by next to nothing, and Bi's in Bi₂Se₃ by over half.", "The remaining notes are on the crystal's structure and ground state.", "The ground state's two gaps alone don't show whether spin–orbit coupling has inverted the bands.", "Without spin–orbit coupling, the gap in r²SCAN+rVV10 of a compound of Pb, Bi or Po can be far wider than the real one, as it is in PbTe and Bi₂Te₃.", "With spin–orbit coupling a gap in r²SCAN+rVV10 is usually too narrow, unless the bands are inverted, so it needn't be nearer the real one than the gap without."], "structure": {"cell": {"a": 10.493}, "sites": [["Cs", "8c", 0.25, 0.25, 0.25], ["Pb", "2a", 0, 0, 0], ["U", "6b", 0, 0.5, 0.5], ["S", "12d", 0.25, 0, 0.5], ["S", "12e", 0.2687, 0, 0]], "relaxed_in": "r²SCAN+rVV10", "starting_structure": "a calculated one from the Alexandria database"}, "values": {"sites": {"Cs": {"Vzz_1e21_V_per_m2": 2.48, "asymmetry": 0.0, "isotope": "133Cs", "quadrupole_coupling_size_MHz": 0.206, "highest_NQR_line_MHz": 0.044}, "Pb": {"Vzz_1e21_V_per_m2": 0.0}, "U": {"Vzz_1e21_V_per_m2": null}, "S1": {"Vzz_1e21_V_per_m2": 0.87, "asymmetry": 0.0, "Vzz_axis": "along ⟨100⟩ (towards a neighbouring U)", "isotope": "33S", "quadrupole_coupling_size_MHz": 1.47, "highest_NQR_line_MHz": 0.734}, "S2": {"Vzz_1e21_V_per_m2": 2.82, "asymmetry": 0.0, "Vzz_axis": "along ⟨100⟩ (towards a neighbouring U)", "isotope": "33S", "quadrupole_coupling_size_MHz": 4.72, "highest_NQR_line_MHz": 2.36}}}, "ground_state": {"method": "r²SCAN+rVV10", "program": "dft", "energy_above_hull_meV_per_atom": 28, "magnetic_order": "none"}, "notes_on_the_results": {"notes": ["In 10²¹ V/m², Vzz comes out as −8.92 (asymmetry 0.00) at U. That isn't given as a value, since the f shell may be partly filled, and this calculation can't be relied on for which of its orbitals are filled.", "By Löwdin's projections, S1's p orbital along the axis of Vzz holds 1.40 electrons, and the two across it 1.51 each on average; S2's p orbital along the axis of Vzz holds 1.36 electrons, and the two across it 1.52 each on average. These counts move charge from anions to cations, so they compare only between sites with like neighbours, and to about 0.03 electron. In our tests an imbalance of under 0.2 electron followed the gradient poorly."]}, "run_times": {"this_property": ["r²SCAN+rVV10 single point with electric field gradients (20 atoms, 4×4×4 k-mesh): 64 s on 4 vCPUs (Intel Xeon).", "r²SCAN+rVV10 single point (20 atoms, 4×4×4 k-mesh): 60 s on 4 vCPUs (Intel Xeon).", "Together these used 8.3 vCPU-minutes."]}}